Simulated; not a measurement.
{"formula": "Tl6CoCl8", "space_group": "R-3m", "property": "refractive index and optical absorption", "method": {"name": "r²SCAN+U+rVV10 by independent particles, moved to HSE06's gap, without excitons, local fields, phonons or spin–orbit coupling", "program": "dft", "known_error": "We have no test on magnets, and in our tests on 54 other crystals with direct gaps over 1.2 eV, it missed the refractive index measured below the gap by 3% on average."}, "notes": ["In a magnet one shift for all transitions is crude, and those within an ion's own shell, which colour many such crystals, are missing. If p, d or f levels of Tl form a band edge, spin–orbit coupling mixes them, which can brighten a weak or forbidden transition, though not one that parity forbids.", "Spin–orbit coupling, which is left out, narrows the band gap by an estimated 0.10 eV, and may move the onsets by as much.", "The onsets share the error of HSE06's gap. In our tests on 44 magnetic insulators of 3d metals, HSE06 missed the measured gap, mostly an edge of absorption, by 0.7 eV on average, and was usually too wide.", "The remaining notes are on the crystal's structure and ground state.", "In our tests on five chlorides and bromides, the gap in r²SCAN with a U was up to 1.5 eV too narrow.", "With spin–orbit coupling a gap in r²SCAN+U+rVV10 is usually too narrow, so it needn't be nearer the real one than the gap without.", "r²SCAN+U+rVV10 can choose the wrong magnetic order, or give one to a crystal that really has none.", "With a U, an order of the d orbitals can distort a crystal far more than it really does."], "caution": "The crystal's structure or ground state is in some doubt; see the notes after the results.", "structure": {"cell": {"a": 8.868, "c": 21.561}, "sites": [["Tl", "9d", 0.5, 0, 0.5], ["Tl", "9e", 0.5, 0, 0], ["Co", "3a", 0, 0, 0], ["Cl", "6c", 0, 0, 0.25], ["Cl", "18h", 0.1333, 0.8667, 0.0664]], "relaxed_in": "r²SCAN+U+rVV10 (U = 2.3 eV on Co)", "starting_structure": "a calculated one, made by putting other elements into a structure from the Materials Project or the Crystallography Open Database and relaxing it with the learned potential PET-OMat"}, "values": {"refractive_index_at_long_wavelengths": 1.98, "electronic_permittivity": 3.93, "refractive_index_at_589_nm": 2.06, "abbe_number": 17, "onset_of_direct_absorption_at_1_per_μm_eV": 3.37, "onset_above_band_gap_eV": 0.2, "onset_of_direct_absorption_at_10_per_μm_eV": 4.21, "direct_absorption_at_589_nm_per_μm": 0, "efficiency_of_an_ideal_solar_cell_0.5_μm_thick_by_direct_absorption_percent": 1.9}, "ground_state": {"method": "r²SCAN+U+rVV10", "program": "dft", "energy_above_hull_meV_per_atom": 66, "magnetic_order": "ferromagnetic", "kind_of_order_is_decided_in_this_method": false}, "notes_on_the_results": {"notes": ["Every transition is moved up by 0.52 eV, which makes the least direct gap 3.17 eV, as in HSE06. That is also its band gap.", "The transition across r²SCAN+U+rVV10's least direct gap, at Γ, is weak: its Kane energy 2|p|²/m is 0.63 eV, as a mean over polarisations (0.94 across c and 0.00 along c). Several states lie at each end, and the Kane energy is summed over those at one end. The first transition at that point whose mean Kane energy is 1 eV or more lies 0.14 eV higher.", "The polarisations' onsets lie close together: their spread, from where one reaches 1 per μm to where all do, is 0.08 eV.", "Up to 10 eV, the mean ε₂, smoothed by 0.1 eV, has a peak of 6.8 at 6.5 eV.", "Sunlight (AM1.5G) offers 1.1 mA/cm² above the band gap of 3.17 eV, of which a film 500 nm thick on a mirror, with no reflection at its front, absorbs 0.7. With only the radiative loss of a perfect absorber with that gap, a film's efficiency would be 1.9%.", "The remaining notes are on the crystal's structure and ground state.", "The crystal's structure is within 0.1 Å of space group Fm-3m.", "The crystal's relaxation began in space group Fm-3m with 15 atoms in the primitive cell, and didn't keep that symmetry.", "The magnetic order is undecided, since the lowest states are too close to rank with confidence. The spins lie 8.8 Å or more apart and hardly couple, so they would be paramagnetic at all but the lowest temperatures.", "The gap depends on the order: in r²SCAN+U+rVV10 and on the same k-points, another state, with opposed spins and no net moment, has a gap that is 0.05 eV wider."]}, "run_times": {"this_property": ["HSE06 single point with band energies (15 atoms, 16 k-points, bands at 2 k-points, spin-polarised): 75 s on 16 vCPUs (Intel Xeon).", "r²SCAN+U+rVV10 single point with independent-particle optics (15 atoms, 108 k-points, 167 bands, k·p interpolation between the k-points, spin-polarised): 66 s on 16 vCPUs (Intel Xeon).", "r²SCAN+U+rVV10 single point with independent-particle optics (15 atoms, 108 k-points, 1 k-point for the optics, 40 empty bands, spin-polarised): 26 s on 16 vCPUs (AMD EPYC).", "Together these used 45 vCPU-minutes."]}}